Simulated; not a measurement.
{"formula": "Be2C", "space_group": "Fm-3m", "property": "the elastic constants, and the bulk, shear and Young's moduli, in HSE06+D3", "method": {"name": "small strains in HSE06, starting from the crystal as relaxed in HSE06+D3", "program": "dft", "run_in": "HSE06+D3", "as_run": ["The DFT code strained the relaxed crystal in HSE06+D3. Its stresses are corrected for a coarse k-mesh by runs of r²SCAN+rVV10."], "in_general": "The crystal is relaxed in HSE06, with D3 dispersion if its ground state is in HSE06+D3 or has layers, chains or molecules, and strained slightly along each independent direction, in its magnetic order. Each cell's atoms are relaxed on a coarse k-mesh, and r²SCAN's change of stress on a fine one corrects for that, except in magnetic, correlated or nearly gapless insulators. The moduli are Hill's means at 0 K. The DFT code relaxes the crystal and each strained cell's atoms, and gives the stresses. Our own scripts combine them and fit the constants."}, "notes": ["The DFT code strained the relaxed crystal in HSE06+D3. Its stresses are corrected for a coarse k-mesh by runs of r²SCAN+rVV10."], "structure": {"cell": {"a": 4.254}, "sites": [["Be", "8c", 0.25, 0.25, 0.25], ["C", "4a", 0, 0, 0]], "relaxed_in": "HSE06+D3", "starting_structure": "a measured one from the Crystallography Open Database"}, "values": {"bulk_modulus_in_HSE06+D3_in_GPa": 225, "shear_modulus_in_HSE06+D3_in_GPa": 270, "Young's_modulus_in_HSE06+D3_in_GPa": 578}, "notes_on_the_results": {"notes": ["Elastic constants in GPa (atoms relaxed under strains of about 1%): C₁₁ = 643, C₁₂ = 15.1, C₄₄ = 244.", "A polycrystal, by Hill's mean: bulk modulus 225 GPa, shear modulus 270 GPa, Young's modulus 578 GPa, Poisson's ratio 0.07.", "Held at the hybrid's lattice and not its own, and with its atoms relaxed, r²SCAN+rVV10 gives a bulk modulus of 242 GPa and a shear modulus of 272 GPa."]}, "run_times": {"this_calculation": ["r²SCAN+rVV10 relaxation in a fixed cell for the elastic constants, 3 runs (3 atoms, 10×10×10 k-mesh): from 1 s (1 step) to 4 s (3 steps) on 4 vCPUs (AMD EPYC), summing to 8 s.", "HSE06+D3 relaxation in a fixed cell for the elastic constants, 2 runs (3 atoms, 6×6×6 k-mesh, 3 steps): 6 to 19 s each on 16 vCPUs.", "r²SCAN+rVV10 single point for the elastic constants, 4 runs (3 atoms): from 1 s (6×6×6 k-mesh) to 2 s (10×10×10 k-mesh) on 4 vCPUs, summing to 7 s.", "Together these used 7.7 vCPU-minutes."]}}